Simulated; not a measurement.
{"formula": "Cr5Ni5Rh2", "space_group": "C2/m", "property": "orbital make-up of the electronic states", "method": {"name": "r²SCAN, with Löwdin's projections of the states", "program": "our DFT code", "known_error": "In our tests on 61 crystals, our DFT code and VASP agreed within 0.05 eV on a centre and 1 point on a share nine times in ten, but another choice of orbitals often changes a share by 10 to 60% of itself, and typically moves a centre by 0.1 eV, or by 0.3 for an early metal's d and 0.7 for a metal's p."}, "notes": ["Our DFT code projects the states on free atoms' orbitals, made orthogonal by Löwdin's method, and our own script averages over energy, so counts and shares are approximate.", "A shell's centre is the mean energy of the middle 80% of its filled states, over all its element's atoms, and its marks are the means around their 10% and 90% points. Its count includes its share of the bonds, so a formally empty shell has one too.", "Energies are from the Fermi level, and states are counted down to −12 eV, or −17 for Cr 3d. A shell may have gaps between its marks, so its centre is a mean and needn't be a level. Weight in a distant band can pull a mark far out, and the centre too.", "Densities of states are of both spins, and are converged to about 5%, except beside narrow peaks and in dips. Those at the Fermi level are averaged over about 0.1 eV, so beside a steep edge they take in its tail.", "The rest of the states lies in shells that aren't named, such as most elements' outer s, or in no orbital, as between the atoms. Most metals' empty p shells aren't projected on, so their neighbours' counts and shares take in part of that weight.", "The remaining notes are on the crystal's structure and ground state.", "r²SCAN puts the magnetic metals Cr, Fe and Co too low in energy beside many of their compounds, so one that has been made can seem unstable, most of all where that element is among its competing phases.", "r²SCAN can give a metal moments that are too large, or that the real one lacks, and can choose the wrong order.", "r²SCAN's large moments on Cr made several metals' volumes over 5% too large in our tests."], "structure": {"cell": {"a": 10.92, "b": 3.679, "c": 8.097, "beta": 116.54}, "sites": [["Cr", "2a", 0, 0, 0], ["Cr", "4i", 0.081, 0, 0.7542], ["Cr", "4i", 0.246, 0, 0.2461], ["Ni", "2d", 0, 0.5, 0.5], ["Ni", "4i", 0.3323, 0, 0.0002], ["Ni", "4i", 0.4212, 0, 0.7567], ["Rh", "4i", 0.1631, 0, 0.4992]], "relaxed_in": "r²SCAN", "starting_structure": "a calculated one from the Alexandria database"}, "values": {"filled_shells": {"Cr 3d": {"electrons_per_atom": 5.0, "centre_eV": -2.12, "lower_mark_eV": -4.3, "upper_mark_eV": -0.5}, "Ni 3d": {"electrons_per_atom": 8.8, "centre_eV": -2.07, "lower_mark_eV": -3.7, "upper_mark_eV": -0.7}, "Rh 4d": {"electrons_per_atom": 8.3, "centre_eV": -3.04, "lower_mark_eV": -4.9, "upper_mark_eV": -0.7}}, "states_at_the_fermi_level_per_eV_per_atom": 1.13, "mean_states_per_eV_per_atom_in_ranges_from_the_fermi_level": {"−1.5 to 0 eV": 1.63, "−0.3 to 0 eV": 1.18, "0 to 0.3 eV": 1.08, "0 to 1.5 eV": 0.6}, "shares_at_the_fermi_level_percent": {"Ni 3d": 39, "Cr 3d": 38, "Rh 4d": 13, "the rest": 10}, "states_at_the_fermi_level_per_eV_per_atom_of_its_element": {"Cr 3d": 1.04, "Ni 3d": 1.05, "Rh 4d": 0.9}}, "ground_state": {"method": "r²SCAN", "program": "our DFT code", "energy_above_hull_meV_per_atom": 69, "magnetic_order": "antiferromagnetic"}, "notes_on_the_results": {"notes": ["Within 1.5 eV of the Fermi level the density of states, per eV and atom and averaged over about 0.1 eV, is highest (2.33) at the lower end of that range. Within 1.5 eV of the Fermi level it is lowest (0.26) at +1.10 eV."]}, "run_times": {"this_property": ["Our DFT code, r²SCAN single point with density of states (24 atoms, 200 k-points, 1,134-point k-mesh for the density of states, spin-polarised): 4.5 min on 16 vCPUs (AMD EPYC)."]}}